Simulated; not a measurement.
{"formula": "PbFeBrCl4", "space_group": "P-1", "property": "band gap", "method": {"name": "HSE06, without phonons or spin–orbit coupling, but for the values that name the coupling", "program": "dft", "known_error": "In our tests on 44 magnetic insulators of 3d metals, HSE06 missed the measured gap, mostly an edge of absorption, by 0.7 eV on average, and was usually too wide."}, "notes": ["Those differ slightly, which adds to the error of any difference between the runs, and can by itself fail a check.", "Whether the gap is direct is judged in the zone of the magnetic cell, which is twice as large as the crystal's primitive cell and folds its bands.", "Excitations within a partly filled d shell can absorb light far below this gap.", "That is with the moments along c, and is only an estimate, since a magnet's band edges may be other states in the two methods.", "The remaining notes are on the crystal's structure and ground state.", "r²SCAN+U+rVV10 can choose the wrong magnetic order, or give one to a crystal that really has none."], "values": {"band_gap_eV": 2.69, "gap_type": "direct", "least_direct_gap_eV": 2.69, "band_gap_with_spin_orbit_eV": 2.66, "sizes_of_the_largest_moments_within_atomic_spheres_μB": {"Fe": 3.92, "Cl": 0.16}}, "structure": {"cell": {"a": 6.981, "b": 7.89, "c": 8.057, "alpha": 74.55, "beta": 86.67, "gamma": 76.93}, "sites": [["Pb", "2i", 0.1662, 0.1949, 0.3843], ["Fe", "2i", 0.4398, 0.3231, 0.7853], ["Br", "2i", 0.0818, 0.9972, 0.7237], ["Cl", "2i", 0.1972, 0.5194, 0.6209], ["Cl", "2i", 0.2998, 0.1801, 0.0131], ["Cl", "2i", 0.3155, 0.5724, 0.1579], ["Cl", "2i", 0.4556, 0.8487, 0.4003]], "relaxed_in": "r²SCAN+U+rVV10 (U = 2.5 eV on Fe)", "starting_structure": "a calculated one from the Alexandria database"}, "ground_state": {"method": "r²SCAN+U+rVV10", "program": "dft", "energy_above_hull_meV_per_atom": 73, "band_gap_eV": 2.05, "band_gap_with_spin_orbit_eV": 2.02, "magnetic_order": "antiferromagnetic"}, "notes_on_the_results": {"notes": ["The gap with spin–orbit coupling is HSE06's, less the 0.03 eV that the coupling takes from the gap in r²SCAN+U+rVV10 on this structure.", "The remaining notes are on the crystal's structure and ground state.", "The crystal's relaxation began in space group C2/m with 14 atoms in the primitive cell, and didn't keep that symmetry."]}, "run_times": {"this_property": ["HSE06 single point with band energies (28 atoms, 12 k-points, bands at 6 k-points, spin-polarised): 3.0 min on 32 vCPUs (Intel Xeon).", "PBEsol+U single point (28 atoms, 4 k-points, spin-polarised): 16 s on 4 vCPUs (Intel Xeon).", "PBEsol+U single point (28 atoms, 4 k-points, spin-polarised): 16 s on 16 vCPUs (Intel Xeon).", "HSE06 single point with band energies, 2 runs (28 atoms, 12 k-points, bands at 6 k-points, spin-polarised): 10 to 17 min each on 32 vCPUs (Intel Xeon).", "PBEsol+U search for the lowest filling of the orbitals (28 atoms, 4 k-points, spin-polarised, light settings): 30 s on 4 vCPUs (Intel Xeon).", "Together these used 16 vCPU-hours."]}}